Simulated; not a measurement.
{"formula": "Ni(OH)2", "space_group": "Cm", "property": "refractive index and optical absorption", "method": {"name": "r²SCAN+U by independent particles, moved to HSE06's gap, without excitons, local fields, phonons or spin–orbit coupling", "program": "dft", "known_error": "We have no test on magnets, and in our tests on 54 other crystals with direct gaps over 1.2 eV, it missed the refractive index measured below the gap by 3% on average."}, "notes": ["In a magnet one shift for all transitions is crude, and those within an ion's own shell, which colour many such crystals, are missing.", "The onsets share the error of HSE06's gap. In our tests on 44 magnetic insulators of 3d metals, HSE06 missed the measured gap, mostly an edge of absorption, by 0.7 eV on average, and was usually too wide.", "Coordinates of k are in the reciprocal axes of the conventional cell.", "The remaining notes are on the crystal's structure and ground state.", "In our tests on oxides of divalent Mn or Ni, the gap in r²SCAN with a U was mostly too narrow, by up to 1.8 eV.", "r²SCAN+U can choose the wrong magnetic order, or give one to a crystal that really has none."], "structure": {"cell": {"a": 5.966, "b": 9.598, "c": 3.022, "beta": 119.68}, "sites": [["Ni", "4b", 0, 0.1432, 0], ["O", "2a", 0.1279, 0, 0.6185], ["O", "2a", 0.6886, 0, 0.6672], ["O", "4b", 0.3578, 0.2373, 0.3606], ["H", "2a", 0.3136, 0, 0.782], ["H", "2a", 0.6674, 0, 0.328], ["H", "4b", 0.4749, 0.1576, 0.4802]], "relaxed_in": "r²SCAN+U (U = 2.4 eV on Ni)", "starting_structure": "a calculated one from the Open Quantum Materials Database"}, "values": {"refractive_index_at_long_wavelengths": 1.78, "electronic_permittivity": 3.16, "refractive_index_at_589_nm": 1.8, "refractive_index_at_589_nm_by_polarisation": {"at 5° from a": 1.79, "nearly perpendicular to the ab plane": 1.8, "along b": 1.81}, "birefringence_at_long_wavelengths": 0.022, "birefringence_at_589_nm": 0.024, "abbe_number": 44, "onset_of_direct_absorption_at_1_per_μm_eV": 5.31, "onset_above_band_gap_eV": 0.36, "onset_of_direct_absorption_at_10_per_μm_eV": 5.52, "direct_absorption_at_589_nm_per_μm": 0, "efficiency_of_an_ideal_solar_cell_0.5_μm_thick_by_direct_absorption_percent": 0.0}, "measured": ["Measured on Ni(OH)2 (P-3m1): refractive index 1.76 (at 589 nm, in the basal plane).", "Measured on Ni(OH)2 (P-3m1): refractive index 1.759 (at 589 nm, along c)."], "ground_state": {"method": "r²SCAN+U", "program": "dft", "energy_above_hull_meV_per_atom": 0, "magnetic_order": "antiferromagnetic"}, "notes_on_the_results": {"notes": ["Every transition is moved up by 1.22 eV, which makes the least direct gap 5.16 eV, as in HSE06. The band gap in HSE06 is 4.95 eV, and without phonons nothing is absorbed between the two.", "The transition across r²SCAN+U's least direct gap, at the zone-boundary point k = (0.5, 0.5, 0), is weak: its Kane energy 2|p|²/m is 0.08 eV, as a mean over polarisations. No transition at that point up to 3.0 eV higher has a mean Kane energy of 1 eV.", "Some polarisation reaches 1 per μm at 5.20 eV, and at 5.42 eV all of them do, a spread of 0.23 eV. The first polarisation lies at 5° from c and the last nearly perpendicular to the bc plane, 86° apart.", "Up to 12 eV, the mean ε₂, smoothed by 0.1 eV, has peaks of 1.7 at 5.9 eV, 1.9 at 6.4 eV and 2.7 at 7.5 eV."]}, "run_times": {"this_property": ["HSE06 single point with band energies (10 atoms, 72 k-points, bands at 4 k-points, spin-polarised): 38 s on 16 vCPUs (Intel Xeon).", "r²SCAN+U single point with independent-particle optics (10 atoms, 504 k-points, 252-point k-mesh for the optics, 64 bands, k·p interpolation between the k-points, spin-polarised): 19 s on 16 vCPUs (AMD EPYC).", "r²SCAN+U single point with independent-particle optics (10 atoms, 504 k-points, 1 k-point for the optics, 25 empty bands, spin-polarised): 65 s on 16 vCPUs (Intel Xeon).", "Together these used 33 vCPU-minutes."]}}